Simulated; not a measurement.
{"material": "amorphous Co₆₉B₁₆Fe₁₅", "nominal_atomic_percent": {"B": 16.0, "Co": 69.0, "Fe": 15.0}, "how_its_cells_were_made": "The learned potential PET-OMat-S 1.0 cooled 4 melts of about 100 atoms (starting temperature 2700 to 3000 K) at 75 to 82 K/ps, with its pressure corrected to DFT's, to 45% of their starting temperature, and then to 300 K in a few ps. VASP, in r²SCAN at one k-point, with collinear spin from a ferromagnetic start, then relaxed each glass's atoms and volume at 0 K. So fast a quench leaves more disorder than a real glass has, and the composition may really crystallise or unmix.", "cell": "Number 3 of 4. One cell's values scatter about the glass's.", "atoms_in_the_cell": {"B": 16, "Co": 68, "Fe": 15}, "structure": {"method": "A learned potential's quench, relaxed in r²SCAN by VASP.", "cubic_cell_side_angstrom": 10.027, "positions_angstrom": {"B": [[7.03, 3.16, 0.88], [9.18, 6.29, 1.28], [6.96, 5.09, 8.53], [5.42, 9.73, 4.56], [5.46, 2.19, 7.58], [7.75, 4.48, 6.31], [4.25, 3.84, 9.84], [2.77, 0.84, 7.37], [4.83, 5.98, 3.6], [7.05, 7.36, 5.16], [3.15, 8.98, 7.4], [7.8, 0.22, 6.04], [5.82, 6.38, 8.87], [0.87, 4.88, 7.95], [0.37, 9.08, 8.61], [9.77, 7.37, 8.59]], "Co": [[4.97, 4.14, 7.91], [9.99, 8.99, 2.77], [8.01, 6.74, 9.63], [0.62, 5.49, 4.38], [8.44, 2.33, 6.14], [6.38, 7.24, 3.11], [2.43, 6.63, 0.85], [2.67, 2.17, 3.87], [5.04, 1.73, 3.99], [3.72, 0.12, 2.98], [7.38, 5.42, 1.96], [2.72, 5.54, 7.45], [4.26, 0.43, 0.72], [6.43, 8.3, 8.57], [9.34, 0.65, 7.55], [5.97, 1.09, 6.01], [8.44, 4.33, 0.07], [2.38, 8.22, 3.8], [7.75, 9.0, 4.25], [4.15, 7.7, 2.3], [2.02, 7.54, 8.6], [5.97, 4.65, 0.13], [3.85, 2.37, 6.22], [7.46, 1.57, 4.1], [6.22, 8.84, 6.29], [0.18, 0.29, 0.47], [5.75, 2.13, 9.62], [7.3, 3.21, 8.04], [4.74, 0.1, 8.06], [0.89, 6.83, 2.49], [0.26, 7.94, 0.43], [8.5, 9.16, 9.39], [5.93, 9.4, 2.59], [3.64, 9.93, 5.61], [6.24, 3.66, 2.95], [2.63, 7.46, 5.97], [4.26, 4.0, 3.99], [4.16, 8.27, 9.84], [2.23, 4.08, 5.26], [3.94, 5.86, 9.35], [6.46, 5.49, 4.65], [2.24, 1.61, 1.05], [2.86, 5.98, 3.84], [8.46, 2.8, 2.23], [8.3, 4.12, 4.25], [2.15, 3.36, 7.55], [3.54, 2.1, 8.93], [1.15, 1.5, 8.72], [4.44, 7.44, 7.54], [8.64, 6.18, 5.61], [5.89, 7.11, 0.8], [8.72, 6.73, 3.4], [0.49, 1.31, 2.57], [10.0, 4.17, 6.2], [0.24, 2.89, 4.17], [6.24, 1.6, 1.85], [9.51, 0.39, 5.01], [6.57, 6.31, 6.96], [9.78, 4.66, 2.29], [4.77, 7.69, 4.83], [1.28, 9.41, 6.83], [1.6, 0.19, 4.29], [0.62, 6.64, 6.84], [6.11, 3.42, 5.71], [6.43, 9.78, 0.3], [8.25, 1.69, 9.93], [0.3, 2.87, 0.71], [0.43, 5.65, 9.79]], "Fe": [[2.12, 9.08, 1.56], [8.55, 8.3, 6.99], [2.44, 9.77, 9.27], [8.85, 5.47, 7.86], [8.27, 0.43, 2.11], [8.01, 8.11, 1.6], [2.02, 4.04, 2.49], [4.23, 5.27, 1.7], [9.71, 3.17, 8.36], [0.23, 8.0, 4.93], [4.37, 5.44, 5.86], [4.17, 2.78, 1.67], [2.18, 4.06, 9.89], [1.15, 1.81, 6.11], [7.09, 0.64, 8.07]]}}, "density": {"method": "The volume that VASP's r²SCAN gave after the learned potential's quench.", "known_error": "Against 31 measured amorphous metals it was 3% high on average, and its root-mean-square error in a change was 9%.", "g_per_cm3": 8.26}}